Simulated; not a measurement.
{"formula": "LiNbO3", "space_group": "R3c", "property": "a dopant's or impurity's charge states, levels and formation energy", "of": {"defect": "interstitial Pd"}, "series": ["Guests between the atoms in LiNbO3 (R3c)", "Pd between the atoms in different crystals"], "results": {"r²SCAN": {"method": {"name": "r²SCAN supercell at one k-point, searched from several starting structures in PBEsol, corrected for its size, and set against HSE06's band edges, with the energies of the states that are stable or nearly so from a larger supercell of 190 atoms", "program": "VASP 6.6.1 for the supercells and the alignment of the band edges, and our DFT code for the host's permittivities, gap in HSE06 and competing phases, with our own scripts for the search, the relaxations and the size correction", "known_error": "As it's run here, against 10 measured levels of interstitials (all in Si or Ge), this method was 0.08 eV off on average, or 7% of the gap (18% at worst), where guessing mid-gap is 27% off. Any that it didn't find in the gap (2) count as at its edge. That passed our mark. As it's run here, against 33 measured levels of 4d and 5d metals on a site (21 in Si or Ge), this method was 0.18 eV off on average, or 14% of the gap (35% at worst), and mostly too high, where guessing mid-gap is 26% off. Any that it didn't find in the gap (5) count as at its edge. That passed our mark. The tests of the method as it's run here weren't blind: the calculation, and our rules for which values count, were refined after results on those cases had been seen, though nothing was fitted to them. Formation energies were checked only for 8 interstitial 3d metals in Si, and were 0.43 eV (16%) from measured ones on average, and mostly too low.", "formation_energies": "They are VASP's, all lowered by 0.11 eV, which is our DFT code's difference from it on single points at a charge of +3, each with its own elements. That is because VASP's PAW files here are lighter. At a charge of +6 the shifted energy still lies about 0.10 eV above our DFT code's."}, "values": {"host_band_gap_in_HSE06_eV": 5.03, "stable_charges": [4, 3, 2, 0], "further_charges_may_be_stable": true, "transition_levels": [{"charges": "+4/+3", "above_valence_band_eV": 2.5, "below_conduction_band_eV": 2.53}, {"charges": "+3/+2", "above_valence_band_eV": 2.57, "below_conduction_band_eV": 2.46}, {"charges": "+2/0", "above_valence_band_eV": 3.41, "below_conduction_band_eV": 1.62}], "formation_energy_with_fermi_level_at_valence_band_top_eV": {"+4": -8.22, "+3": -5.73, "+2": -3.16, "+1": 0.33, "0": 3.65}, "formation_energy_with_fermi_level_in_mid_gap_eV": 1.82, "growth_for_these_energies": {"favours_the_defect": "most", "chemical_potentials_from_elements_at_0_K_eV": {"Pd": 0.0}, "in_equilibrium_with": ["elemental Pd"]}, "unpaired_electrons": {"+4": 0, "+3": 1, "+2": 2, "0": 0}, "capture_of_a_carrier": {"charge_before": 4, "captures": "electron", "zero_phonon_line_eV": 2.53, "relaxation_energy_eV": 1.07, "mean_phonon_energy_meV": 63, "huang_rhys_factor": 17.0, "classical_barrier_to_nonradiative_capture_eV": 0.5, "emission_peak_if_radiative_eV": 1.47, "emission_width_at_300_K_eV": 0.67}}, "bader_charges": {"method": "Bader's partition of r²SCAN's density in our DFT code, on VASP's structures and spins, in units of e. They are usually much smaller than formal charges.", "by_the_cell's_charge": {"+6": {"guest": 1.67, "nearest_neighbours": [{"element": "O", "count": 6, "mean_charge": -1.01, "in_the_perfect_crystal": -1.26}]}, "+5": {"guest": 1.6, "nearest_neighbours": [{"element": "O", "count": 6, "mean_charge": -1.07, "in_the_perfect_crystal": -1.26}]}, "+4": {"guest": 1.52, "nearest_neighbours": [{"element": "O", "count": 6, "mean_charge": -1.13, "in_the_perfect_crystal": -1.26}]}, "+3": {"guest": 1.3, "nearest_neighbours": [{"element": "O", "count": 6, "mean_charge": -1.18, "in_the_perfect_crystal": -1.26}]}, "+2": {"guest": 1.07, "nearest_neighbours": [{"element": "O", "count": 6, "mean_charge": -1.22, "in_the_perfect_crystal": -1.26}]}, "0": {"guest": 0.34, "nearest_neighbours": [{"element": "O", "count": 3, "mean_charge": -1.21, "in_the_perfect_crystal": -1.26}]}}}, "second_code": {"method": "Our DFT code repeated the stable states in r²SCAN as single points on VASP's structures and spins, with its own PAW files and its own energies of the elements. It then searched each for a lower electronic state, with the spin free and the atoms held. The structures, the band edges, any change in a larger supercell and any hydrogen-like estimate are taken from the first calculation, so those aren't checked.", "levels_above_valence_band": {"(+4/+3)": {"VASP_eV": 2.5, "dft_eV": 2.48, "difference_as_percent_of_the_gap": -0.2}, "(+3/+2)": {"VASP_eV": 2.57, "dft_eV": 2.53, "difference_as_percent_of_the_gap": -0.9}, "(+2/0)": {"VASP_eV": 3.41, "dft_eV": 3.48, "difference_as_percent_of_the_gap": 1.4}}, "formation_energy_from_the_elements_in_mid_gap": {"VASP_eV": 1.93, "dft_eV": 1.82, "difference_as_percent": -5.6}, "search_by_charge": {"+6": "It found no state more than 0.05 eV lower.", "+5": "It found no state more than 0.05 eV lower.", "+4": "It found no state more than 0.05 eV lower.", "+3": "It found no state more than 0.05 eV lower.", "+2": "It found no state more than 0.05 eV lower.", "0": "It found no state more than 0.05 eV lower."}}, "g0w0": {"method": "Our DFT code ran G₀W₀ from r²SCAN, without spin–orbit coupling, on the host's own cell, with a k-mesh of 3×3×3, and on the defect's closed shells, with the supercell's 80 sites and one k-point. A closed shell's quasiparticle gives the level with the atoms held, and our own code corrects that for the cell's size, taking its charge as a point. VASP's energy of the relaxation that follows is added where an electron leaves, and subtracted where one arrives. A level that takes several electrons at once is the mean of its steps. These levels weren't converged in the cell's size or checked against measurements, and a d or f level can depend strongly on the functional from which G₀W₀ starts.", "host's_gap_eV": 5.3, "levels": {"(+4/+3)": {"r²SCAN's_level_as_percent_of_HSE06's_gap": 50, "G₀W₀'s_level_above_its_valence_band_eV": 2.46, "as_percent_of_its_gap": 46, "steps": [{"from_charge": 4, "to_charge": 3, "G₀W₀'s_level_with_the_atoms_held_eV": 3.52, "r²SCAN's_relaxation_energy_eV": 1.07, "change_in_a_larger_supercell_eV": 0.01}]}}}}, "HSE06": {"method": {"name": "HSE06 supercell at one k-point, with the atoms relaxed from where r²SCAN left them after a search in PBEsol, and corrected for its size, with r²SCAN's changes of energy in a larger supercell of 190 atoms", "program": "Our DFT code, after the semilocal runs in VASP 6.6.1, with our own scripts for the search, the relaxations and the size correction", "known_error": "As it's run here, against 9 measured levels of interstitials (all in Si or Ge), this method was 0.13 eV off on average, or 12% of the gap (28% at worst), where guessing mid-gap is 26% off. Any that it didn't find in the gap (2) count as at its edge. That missed our pass mark, since it lacked over a fifth of the levels. It gave no value for 1 more. As it's run here, against 33 measured levels of 4d and 5d metals on a site (21 in Si or Ge), this method was 0.12 eV off on average, or 10% of the gap (32% at worst), and mostly too high, where guessing mid-gap is 26% off. Any that it didn't find in the gap (6) count as at its edge. That passed our mark. The tests of the method as it's run here weren't blind: the calculation, and our rules for which values count, were refined after results on those cases had been seen, though nothing was fitted to them."}, "values": {"host_band_gap_eV": 5.13, "stable_charges": null, "transition_levels": [{"charges": "+5/+4", "above_valence_band_eV": null, "below_conduction_band_eV": null}, {"charges": "+4/+3", "above_valence_band_eV": 2.35, "below_conduction_band_eV": 2.78}, {"charges": "+3/+2", "above_valence_band_eV": 2.4, "below_conduction_band_eV": 2.73}, {"charges": "+2/+1", "above_valence_band_eV": 3.45, "below_conduction_band_eV": 1.68}, {"charges": "+1/0", "above_valence_band_eV": 3.67, "below_conduction_band_eV": 1.46}], "capture_of_a_carrier": {"charge_before": 3, "captures": "electron", "zero_phonon_line_eV": 2.73, "relaxation_energy_eV": 1.39, "mean_phonon_energy_meV": 69, "huang_rhys_factor": 20.2, "classical_barrier_to_nonradiative_capture_eV": 0.32, "emission_peak_if_radiative_eV": 1.34, "emission_width_at_300_K_eV": 0.78}}}, "DD-RSH-CAM": {"method": {"name": "DD-RSH-CAM supercell at one k-point, with the atoms relaxed from where r²SCAN left them after a search in PBEsol, and corrected for its size, with r²SCAN's changes of energy in a larger supercell of 190 atoms", "program": "Our DFT code, after the semilocal runs in VASP 6.6.1, with our own scripts for the search, the relaxations and the size correction", "known_error": "As it's run here, against 9 measured levels of interstitials (all in Si or Ge), this method was 0.23 eV off on average, or 20% of the gap (54% at worst), and mostly too high, where guessing mid-gap is 26% off. Any that it didn't find in the gap (2) count as at its edge. That missed our pass mark, since it lacked over a fifth of the levels. It gave no value for 1 more. As it's run here, against 31 measured levels of 4d and 5d metals on a site (21 in Si or Ge), this method was 0.17 eV off on average, or 13% of the gap (32% at worst), and mostly too high, where guessing mid-gap is 25% off. Any that it didn't find in the gap (6) count as at its edge. That passed our mark. It gave no value for 2 more. The tests of the method as it's run here weren't blind: the calculation, and our rules for which values count, were refined after results on those cases had been seen, though nothing was fitted to them."}, "values": {"host_band_gap_eV": 6.19, "stable_charges": null, "transition_levels": [{"charges": "+6/+5", "above_valence_band_eV": null, "below_conduction_band_eV": null}, {"charges": "+5/+4", "above_valence_band_eV": null, "below_conduction_band_eV": null}, {"charges": "+4/+2", "above_valence_band_eV": 2.76, "below_conduction_band_eV": 3.43}, {"charges": "+2/+1", "above_valence_band_eV": 4.24, "below_conduction_band_eV": 1.96}, {"charges": "+1/0", "above_valence_band_eV": 4.77, "below_conduction_band_eV": 1.42}]}}}, "agreement": "This defect has no settled list of stable charges in HSE06 or DD-RSH-CAM, so the functionals aren't compared on those, or on whether it has donor or acceptor levels. Of the levels that can be compared, (+1/0) differs most: HSE06 and DD-RSH-CAM put it 72% and 77% of the way up their gaps, and differ by 5% of the gap. Levels that aren't settled in HSE06 and DD-RSH-CAM are left out of this comparison, and may differ more. These results aren't independent: the hybrids start from r²SCAN's structures and spins, or from each other's, and try no other charge, and r²SCAN takes HSE06's band edges.", "formation_energy_from_the_elements_in_mid_gap": {"about": "The guest comes from its element at 0 K, and any atom that it replaces returns to its own, so no compound limits their chemical potentials. The Fermi level is in the middle of HSE06's gap, and each method has its own lowest charge there. The elements have r²SCAN's structures and magnetic orders in each method, but for weak moments and moves worth under 0.05 eV, and any change that r²SCAN found in a larger supercell is added in each. Unless it's noted otherwise, the r²SCAN and rev-vdW-DF2 values are VASP's, shifted by our DFT code's difference from it on single points in r²SCAN. The HSE06 value comes from the same code and supercells as its levels, with no dispersion forces. The rev-vdW-DF2 value comes from single points in VASP on r²SCAN's structures and spins, at each charge within 0.5 eV of the lowest in r²SCAN. HSE06's and rev-vdW-DF2's formation energies haven't been checked against measurements. The charge in mid-gap is +3 in r²SCAN, +4 in rev-vdW-DF2.", "r²SCAN": {"program": "VASP, shifted towards our DFT code", "charge": 3, "energy_eV": 1.82}, "HSE06": {"no_value": "It isn't settled in this method."}, "rev-vdW-DF2": {"program": "VASP, shifted towards our DFT code", "charge": 4, "energy_eV": 2.08}, "agreement": {"on_the_sign": "they agree", "spread_eV": 0.26, "spread_as_percent_of_the_mean_size": 13}}, "explaining_quantities": {"about": "These are for the first supercell, and the charges that came out stable, except those whose energy is only an estimate. Each functional relaxes from the last one's structure, and stops once it's predicted to gain under 8 meV more (16 in r²SCAN, after its first step), so distances may be a few hundredths of an Å off its own minimum, or still the last one's. One k-point can split bonds that should be equal, by as much as 6% for a soft centre in a narrow gap, and so a splitting of that size doesn't show a real distortion. A guest's move off its site may be false too. Orbitals are Kohn–Sham ones at the supercell's one k-point, which misses the band edges, and count from that functional's own valence-band top with no correction for the cell's charge, so they aren't transition levels. The nearest atoms needn't all be bonded.", "host_band_edges_on_r²SCAN's_structure_with_the_mean_potentials_aligned": {"r²SCAN": {"valence_band_top_eV": 0.0, "conduction_band_bottom_eV": 3.94}, "HSE06": {"valence_band_top_eV": -0.71, "conduction_band_bottom_eV": 4.32}}, "host_static_permittivity_in_r²SCAN_principal_values": [24.3, 39.6, 39.6], "r²SCAN": {"moments_and_shares": "within VASP's atomic spheres", "by_charge": {"+6": {"is_settled": false, "nearest_atoms_Å": {"O": [1.94, 1.96, 1.97, 1.98, 1.99, 2.0]}, "largest_move_of_a_host_atom_Å": 3.11, "the_cell's_moment_μB": 2, "moment_on_the_guest_μB": 0.29, "highest_filled_orbital": {"eV": 0.09, "percent_on_the_guest": 15}, "lowest_empty_orbital": {"eV": 0.47, "percent_on_the_guest": 20}}, "+5": {"is_settled": false, "nearest_atoms_Å": {"O": [1.95, 1.99, 1.99, 2.0, 2.0, 2.04]}, "largest_move_of_a_host_atom_Å": 3.06, "the_cell's_moment_μB": 1, "moment_on_the_guest_μB": 0.2, "highest_filled_orbital": {"eV": 0.1, "percent_on_the_guest": 18}, "lowest_empty_orbital": {"eV": 0.45, "percent_on_the_guest": 24}}, "+4": {"nearest_atoms_Å": {"O": [1.98, 2.0, 2.01, 2.02, 2.03, 2.03]}, "largest_move_of_a_host_atom_Å": 3.08, "the_cell's_moment_μB": 0, "highest_filled_orbital": {"eV": 0.15, "percent_on_the_guest": 27}, "lowest_empty_orbital": {"eV": 2.59, "percent_on_the_guest": 47}}, "+3": {"nearest_atoms_Å": {"O": [2.03, 2.04, 2.04, 2.05, 2.19, 2.24]}, "largest_move_of_a_host_atom_Å": 3.08, "the_cell's_moment_μB": 1, "moment_on_the_guest_μB": 0.6, "highest_filled_orbital": {"eV": 1.59, "percent_on_the_guest": 50}, "lowest_empty_orbital": {"eV": 2.6, "percent_on_the_guest": 49}}, "+2": {"nearest_atoms_Å": {"O": [2.15, 2.16, 2.17, 2.21, 2.22, 2.24]}, "largest_move_of_a_host_atom_Å": 3.08, "the_cell's_moment_μB": 2, "moment_on_the_guest_μB": 1.3, "highest_filled_orbital": {"eV": 1.58, "percent_on_the_guest": 51}, "lowest_empty_orbital": {"eV": 3.19, "percent_on_the_guest": 55}}, "0": {"nearest_atoms_Å": {"O": [2.03, 2.04, 2.34], "Nb": [2.67]}, "largest_move_of_a_host_atom_Å": 3.08, "the_cell's_moment_μB": 0, "highest_filled_orbital": {"eV": 2.26, "percent_on_the_guest": 65}, "lowest_empty_orbital": {"eV": 3.73, "percent_on_the_guest": 0}}}}, "HSE06": {"moments_and_shares": "Hirshfeld's and Voronoi's, in our DFT code", "by_charge": {"+5": {"is_settled": false, "nearest_atoms_Å": {"O": [1.95, 1.96, 1.98, 1.98, 2.01, 2.02]}, "largest_move_of_a_host_atom_Å": 3.06, "the_cell's_moment_μB": 1, "moment_on_the_guest_μB": 0.1, "highest_filled_orbital": {"eV": 0.08, "percent_on_the_guest": 10}, "lowest_empty_orbital": {"eV": 2.07, "percent_on_the_guest": 10}}, "+4": {"is_settled": false, "nearest_atoms_Å": {"O": [1.96, 1.98, 1.98, 2.03, 2.03, 2.03]}, "largest_move_of_a_host_atom_Å": 3.08, "the_cell's_moment_μB": 0, "highest_filled_orbital": {"eV": 0.03, "percent_on_the_guest": 12}, "lowest_empty_orbital": {"eV": 3.84, "percent_on_the_guest": 41}}, "+3": {"is_settled": false, "nearest_atoms_Å": {"O": [2.0, 2.01, 2.04, 2.06, 2.21, 2.24]}, "largest_move_of_a_host_atom_Å": 3.08, "the_cell's_moment_μB": 1, "moment_on_the_guest_μB": 0.62, "highest_filled_orbital": {"eV": 1.43, "percent_on_the_guest": 39}, "lowest_empty_orbital": {"eV": 3.97, "percent_on_the_guest": 43}}, "+2": {"is_settled": false, "nearest_atoms_Å": {"O": [2.17, 2.18, 2.18, 2.2, 2.21, 2.23]}, "largest_move_of_a_host_atom_Å": 3.08, "the_cell's_moment_μB": 2, "moment_on_the_guest_μB": 1.36, "highest_filled_orbital": {"eV": 1.41, "percent_on_the_guest": 40}, "lowest_empty_orbital": {"eV": 4.56, "percent_on_the_guest": 48}}, "+1": {"is_settled": false, "nearest_atoms_Å": {"O": [2.15, 2.21, 2.31, 2.32, 2.36, 2.53]}, "largest_move_of_a_host_atom_Å": 3.11, "the_cell's_moment_μB": 1, "moment_on_the_guest_μB": 0.79, "highest_filled_orbital": {"eV": 2.56, "percent_on_the_guest": 66}, "lowest_empty_orbital": {"eV": 5.03, "percent_on_the_guest": 12}}, "0": {"is_settled": false, "nearest_atoms_Å": {"O": [2.05, 2.07, 2.44], "Nb": [2.65]}, "largest_move_of_a_host_atom_Å": 3.07, "the_cell's_moment_μB": 0, "highest_filled_orbital": {"eV": 2.59, "percent_on_the_guest": 59}, "lowest_empty_orbital": {"eV": 5.02, "percent_on_the_guest": 0}}}}, "DD-RSH-CAM": {"moments_and_shares": "Hirshfeld's and Voronoi's, in our DFT code", "by_charge": {"+6": {"is_settled": false, "nearest_atoms_Å": {"O": [1.92, 1.92, 1.95, 1.98, 1.99, 1.99]}, "largest_move_of_a_host_atom_Å": 3.2, "the_cell's_moment_μB": 2, "moment_on_the_guest_μB": 0.08, "highest_filled_orbital": {"eV": 0.02, "percent_on_the_guest": 2}, "lowest_empty_orbital": {"eV": 3.89, "percent_on_the_guest": 4}}, "+5": {"is_settled": false, "nearest_atoms_Å": {"O": [1.92, 1.95, 1.95, 1.99, 2.0, 2.01]}, "largest_move_of_a_host_atom_Å": 3.07, "the_cell's_moment_μB": 1, "moment_on_the_guest_μB": 0.04, "highest_filled_orbital": {"eV": 0.04, "percent_on_the_guest": 6}, "lowest_empty_orbital": {"eV": 4.03, "percent_on_the_guest": 5}}, "+4": {"is_settled": false, "nearest_atoms_Å": {"O": [1.94, 1.95, 1.96, 2.02, 2.03, 2.04]}, "largest_move_of_a_host_atom_Å": 3.08, "the_cell's_moment_μB": 0, "highest_filled_orbital": {"eV": -0.02, "percent_on_the_guest": 5}, "lowest_empty_orbital": {"eV": 5.09, "percent_on_the_guest": 40}}, "+2": {"is_settled": false, "nearest_atoms_Å": {"O": [2.19, 2.2, 2.2, 2.21, 2.21, 2.22]}, "largest_move_of_a_host_atom_Å": 3.09, "the_cell's_moment_μB": 2, "moment_on_the_guest_μB": 1.46, "highest_filled_orbital": {"eV": 0.95, "percent_on_the_guest": 31}, "lowest_empty_orbital": {"eV": 5.91, "percent_on_the_guest": 33}}, "+1": {"is_settled": false, "nearest_atoms_Å": {"O": [2.19, 2.22, 2.34, 2.35, 2.36, 2.54]}, "largest_move_of_a_host_atom_Å": 3.11, "the_cell's_moment_μB": 1, "moment_on_the_guest_μB": 0.84, "highest_filled_orbital": {"eV": 2.57, "percent_on_the_guest": 67}, "lowest_empty_orbital": {"eV": 6.13, "percent_on_the_guest": 1}}, "0": {"is_settled": false, "nearest_atoms_Å": {"O": [2.06, 2.07, 2.49], "Nb": [2.66]}, "largest_move_of_a_host_atom_Å": 3.07, "the_cell's_moment_μB": 0, "highest_filled_orbital": {"eV": 2.89, "percent_on_the_guest": 60}, "lowest_empty_orbital": {"eV": 6.09, "percent_on_the_guest": 0}}}}}, "structure": {"host": {"relaxed_in": "r²SCAN", "relaxed_by": "our DFT code", "cell": {"a": 5.138, "c": 13.884}, "sites": [["Li", "6a", 0, 0, 0], ["Nb", "6a", 0, 0, 0.2181], ["O", "18b", 0.0448, 0.3435, 0.2812]], "starting_structure": "a measured one from the Crystallography Open Database"}, "defect_in_r²SCAN": {"supercell_vectors_Å": [[-5.138, -8.899, 0.0], [-10.275, 0.0, 0.0], [-5.138, -2.966, -9.256]], "the_16_nearest_atoms_from_the_guest_by_charge_Å": {"+6, not settled": [["O", -1.7, -0.03, -0.93], ["O", 0.88, -1.49, -0.91], ["O", 1.5, 0.12, 1.28], ["O", -0.86, 1.25, 1.28], ["O", 0.93, 1.5, -0.93], ["O", -0.7, -1.38, 1.26], ["Nb", 0.0, -0.01, 2.95], ["Li", -2.6, -1.58, 0.41], ["Nb", 2.68, 1.61, 0.44], ["Nb", -2.73, 1.55, 0.45], ["Nb", 0.07, -3.15, 0.42], ["O", -1.51, -2.68, -0.97], ["O", -1.67, 2.66, -0.97], ["O", 3.23, 0.06, -0.94], ["Nb", -0.02, 3.0, -1.89], ["Li", 0.03, 2.96, 1.95]], "+5, not settled": [["O", 0.89, -1.48, -0.91], ["O", -0.84, 1.27, 1.28], ["O", -1.77, 0.01, -0.91], ["O", 1.52, 0.15, 1.28], ["O", -0.7, -1.37, 1.28], ["O", 0.95, 1.54, -0.93], ["Nb", 0.02, 0.01, 2.93], ["Li", -2.55, -1.52, 0.41], ["Nb", -2.7, 1.54, 0.42], ["Nb", 0.05, -3.13, 0.42], ["Nb", 2.68, 1.63, 0.45], ["O", -1.5, -2.72, -0.97], ["O", -1.67, 2.75, -0.96], ["O", 3.25, 0.09, -0.94], ["Nb", -0.02, 3.02, -1.86], ["Li", 0.03, 2.99, 1.97]], "+4": [["O", 1.51, 0.1, 1.28], ["O", -0.68, -1.39, 1.27], ["O", -0.84, 1.31, 1.27], ["O", 0.84, -1.58, -0.93], ["O", -1.79, 0.0, -0.94], ["O", 0.89, 1.57, -0.92], ["Nb", -0.01, -0.01, 2.92], ["Li", -0.04, 2.98, 0.43], ["Nb", 2.65, 1.59, 0.41], ["Nb", -2.74, 1.48, 0.41], ["Nb", 0.04, -3.12, 0.45], ["O", -1.64, 2.72, -0.97], ["O", 3.21, 0.06, -0.95], ["O", -1.56, -2.89, -0.97], ["Nb", 2.61, -1.49, -1.86], ["Nb", -2.57, -1.59, -1.87]], "+3": [["O", -0.68, -1.4, 1.31], ["O", 1.53, 0.09, 1.34], ["O", 0.91, 1.59, -0.89], ["O", -1.84, 0.01, -0.91], ["O", 0.9, -1.76, -0.95], ["O", -0.91, 1.43, 1.47], ["Nb", -0.01, 0.0, 2.94], ["Li", -0.04, 2.98, 0.5], ["Nb", 2.64, 1.54, 0.48], ["Nb", -2.66, 1.5, 0.53], ["Nb", 0.03, -3.11, 0.5], ["O", -1.62, 2.72, -0.9], ["O", 3.21, 0.04, -0.89], ["O", -1.57, -2.9, -0.91], ["Nb", -2.56, -1.58, -1.81], ["Nb", 2.61, -1.52, -1.8]], "+2": [["O", -1.96, 0.03, -0.88], ["O", 0.89, -1.76, -0.89], ["O", 1.0, 1.71, -0.87], ["O", 1.61, 0.11, 1.51], ["O", -0.71, -1.48, 1.5], ["O", -0.88, 1.42, 1.49], ["Nb", -0.01, -0.01, 2.97], ["Li", -0.03, 2.99, 0.56], ["Nb", 2.61, 1.5, 0.58], ["Nb", -2.64, 1.5, 0.57], ["Nb", -0.01, -3.06, 0.6], ["O", -1.6, 2.74, -0.83], ["O", 3.21, 0.05, -0.82], ["O", -1.58, -2.88, -0.83], ["Nb", 2.59, -1.51, -1.74], ["Nb", -2.58, -1.56, -1.75]], "0": [["O", 0.4, -1.98, -0.14], ["O", 0.57, 1.96, -0.04], ["O", -2.34, 0.08, -0.03], ["Nb", 2.1, -1.36, -0.93], ["O", 1.23, 0.15, 2.48], ["Nb", 2.02, 1.4, 1.29], ["O", 1.31, -0.09, -2.47], ["O", 2.96, 0.15, -0.06], ["O", -1.15, -1.44, 2.38], ["O", -1.29, 1.48, 2.31], ["O", -1.43, -1.34, -2.36], ["O", -1.17, 1.63, -2.45], ["Li", 2.15, 1.61, -1.69], ["Nb", -0.44, 0.04, -3.23], ["Nb", -0.48, -2.94, 1.43], ["Li", -0.43, 3.05, 1.33]]}}}, "notes": {"on all the methods": ["Charges from +6 to 0 were calculated, in a supercell of 80 atoms whose images lie 10.3 Å apart. There, at one mean-value k-point, away from Γ, VASP relaxed 223 defect structures with PBEsol, and then, with r²SCAN, the best at each charge that the defect held. A relaxation stops, often at its first step in the second functional, once it is predicted to gain under 4 meV more in the first or 8 meV in the second (16 after its first step), and that gain is counted. One that runs out of steps may have up to 50 meV left. The size correction (after Kumagai and Oba) uses a static permittivity of 24 to 40 by axis. Of the structures in PBEsol, 168 began from random places, at charges of +6, +5, +4, +3, +2, +1 and 0. An earlier best structure at each such charge was also relaxed further in PBEsol, towards a tolerance of 0.2 meV. Where PBEsol left other forms near the best there, the lowest few were relaxed in r²SCAN too. Last, four in PBEsol began from the best structure of a nearby charge, which led to a lower state at a charge of 0. That stage, with its finds carried to nearby charges, lowered the first supercell's own state by 0.35 eV at +6, 0.12 eV at +5, 0.13 eV at +4, 0.46 eV at +3, 0.66 eV at +2, 0.49 eV at +1 and 0.41 eV at 0. Since the first supercell's size can decide between close structures, one more of them, at a charge of +6, was relaxed in r²SCAN in a larger one too. No clearly lower state came of that.", "Only its likeliest places and some random ones were calculated, so a lower one may have been missed.", "A guest that takes a host atom's site, and leaves that atom between the others, can count as this defect too, but the search often misses such forms. The values aren't compared with those of the two as separate defects, which may cost less.", "At a charge of 0 it has pushed one Li so far that it may have taken that atom's site, and left that atom as the interstitial. The two may then cost less apart.", "Only the nearest neighbours are listed, so longer bonds may be left out.", "Every value leaves out spin–orbit coupling, which in r²SCAN narrows the host's gap by 0.04 eV (1%).", "The host was relaxed with its symmetry kept. On a coarser k-mesh that both codes took, VASP's gap with the supercell's PAW files differs from our DFT code's in HSE06 by −0.108 eV (−2.2%), and in DD-RSH-CAM by −0.125 eV (−2.1%). The conduction-band bottom is set by our DFT code's gap, so depths below it from VASP's cells would change by as much against VASP's own.", "DD-RSH-CAM's share of exact exchange comes from the electronic permittivity in r²SCAN, and wasn't made self-consistent. Fitted to the screening in the random-phase approximation on r²SCAN's bands, its inverse range is 1.40 Å⁻¹.", "The search can still miss a lower structure. In 91 settled defects of a random sample, twelve further random starting structures at each charge that they held lowered the least energy at some Fermi level by over 0.1 eV in 11, in r²SCAN's first supercell. The median of those falls was 0.4 eV (17% of the gap), and the largest 1.9 eV. Counting unstable charges too, 27 of 424 states fell by over 0.1 eV. This record's search had one more round than was tested there, and how often that still misses a structure wasn't measured.", "At a charge of +6, +5, +4, +3, +1 and 0, the search's last stage replaced its earlier state, for a gain of under 0.5 eV. That earlier state could still be the lower in a larger supercell or a hybrid.", "To scale any error here, 0.1 eV is 2% of this crystal's gap in HSE06. The tests and other runs of ours that the methods' notes cite mostly used earlier builds of the programs."], "on r²SCAN": ["Aligned by the mean electrostatic potential, HSE06's valence-band top lies 0.71 eV below r²SCAN's, and its conduction-band bottom 0.38 eV above r²SCAN's, whose gap is 3.94 eV with the supercell's settings. Unless it is said below, a deep level stays put while those edges move, so its depth changes by that edge's shift.", "With r²SCAN, VASP also relaxed the states that are stable or nearly so in a larger supercell, of 190 atoms whose images lie 13.7 Å apart, and corrected them likewise. That changed their energies by +0.44 eV at +6, +0.11 eV at +5, +0.05 eV at +4, +0.06 eV at +3, +0.03 eV at +2, 0.00 eV at +1 and −0.04 eV at 0. The results include those changes, while the structures and the relaxation that follows a capture are the first cell's. Any other charge takes the change of the nearest one that was repeated. Counting from the valence-band top, the first cell alone gave (+6/+4) at 0.69 eV; (+4/+3) at 2.49 eV; (+3/+2) at 2.60 eV; (+2/0) at 3.44 eV. Not all of that is settled. A still larger cell might move (+6/+5) by up to as much again, either way.", "The level (+2/0) takes more than one electron at once, but there the charge +1 lies 0.08 eV higher, so near that a negative U isn't shown.", "At a charge of +2, with two unpaired electrons and 67% of the atoms' spin on one Pd, it has 6 O at 2.15 to 2.24 Å, and one Li atom has moved 3.1 Å away from it. At a charge of +3, with one unpaired electron and 61% of the atoms' spin on one Pd, it has 6 O at 2.03 to 2.24 Å, and one Li atom has moved 3.1 Å away from it. At a charge of +4, it has 6 O at 1.98 to 2.03 Å, and one Li atom has moved 3.1 Å away from it. At a charge of 0, it has 3 O at 2.03 to 2.34 Å, and one Li atom has moved 3.1 Å away from it. At a charge of +5, with one unpaired electron and 62% of the atoms' spin on one O and one Pd, it has 6 O at 1.95 to 2.04 Å, and one Li atom has moved 3.1 Å away from it.", "At a charge of +4 the defect can capture an electron from the conduction-band bottom, which frees 2.53 eV. The atoms then move, by 2.0 amu^½ Å in mass-weighted distance, and give 1.07 eV to phonons, so the emission peaks at 1.47 eV. Of that relaxation, 0.30 eV is the correction for the cell's size, mostly for the ions' polarisation beyond it. The motion and its forces are only those within the cell. By the forces that set off that motion, the phonons' mean energy is 63 meV, and so the Huang–Rhys factor is 17. That makes the band 0.61 eV wide at half its height in the cold, and 0.67 eV at 300 K. The two states' parabolas cross 0.50 eV up, which is the classical barrier to capture without light. Any error in HSE06's gap passes into these energies. Stiff modes rule the phonons' mean energy, so the Huang–Rhys factor is a lower bound. This isn't the light of a transition within Pd's own d or f shells, which wasn't calculated. The electron is taken from its band's edge, though by this method it first traps itself in this crystal, by 0.37 eV, which would lower the zero-phonon line by as much. In our tests of an earlier version of this method in GaN, emission peaks were 0.15 to 0.9 eV too low, or 4 to 26% of its gap.", "Where Pd has a partly filled d or f shell, its levels are less sure, since r²SCAN misplaces such a shell. No run was made at a negative charge, since the search stops where PBEsol shows no level of the defect's own for more electrons, so such a state isn't ruled out. At a charge of +6 the correction for the cell's size is 2.7 eV. It takes the charge as a point, and hasn't been tested here at so high a charge, so what rests on that state is less sure than usual.", "At a charge of +5, but for the move of the valence-band top to HSE06's, holes are bound hardly more deeply than in the perfect crystal, if at all, and may lie on the host. So that charge isn't counted. Whether a charge more positive than +4 is stable isn't known, since that turns on an energy that this method can't give.", "These numbers aren't settled, and are only for information. With the Fermi level at the valence-band top, the formation energy came out at −9.22 eV at a charge of +6 and −8.77 eV at +5. Counted from the valence-band top, the runs put the level (+6/+5) at 0.45 eV and the level (+5/+4) at 0.55 eV.", "With the Fermi level less than 2.06 eV above the valence-band top its energy is below zero, so it would form until it had pushed the Fermi level back.", "The size correction reaches 1.6 eV in the first supercell, so the energy at a charge of +4 is less sure. The charge +3 is stable by only 0.04 eV, which is within this method's error, so it may not be stable at all. In such a compound of Nb, HSE06's gap may be too wide as well as too narrow, and the levels' depths err with it. The edges' error also passes into the formation energies of charged states, and of those with a shallow or localised carrier.", "The chemical potentials rest on energies at 0 K in r²SCAN, by our DFT code, of the elements, the host and any competing phases, each relaxed within its symmetry and searched for lower magnetic states in small cells. Those phases were picked from lists of known and predicted crystals by earlier calculations and learned potentials' estimates, so one may have been missed. Unmeasured cells that seem to be only the host with a little of the guest weren't counted.", "At a charge of +6, +5, +4, +3 and +2 it has in effect taken one Li's site in the first supercell, so the atom without a site is the host's."], "on HSE06": ["Our DFT code then relaxed the perfect cell and eight of the defect's structures in HSE06, on the same lattice. The perfect cell's atoms moved by up to 0.06 Å, which gained 0.96 eV, and the defect's structures were given the same moves beforehand. The valence-band top and the gap of 5.13 eV are HSE06's by our DFT code for the crystal's own cell, whose atoms were relaxed likewise, but on a k-mesh and with its symmetry kept. That widened the gap by 0.10 eV.", "The study in r²SCAN has these doubts. At a charge of +5, but for the move of the valence-band top to HSE06's, holes are bound hardly more deeply than in the perfect crystal, if at all, and may lie on the host. So that charge isn't counted. Whether a charge more positive than +4 is stable isn't known, since that turns on an energy that this method can't give. The hybrid started only from its structures, so a level beside a charge of +5 isn't settled here either.", "At each structure's end our DFT code searched for a lower electronic state, with the net spin free. The atoms were held in that search, so it can miss a state that is lower only once they have moved. For the states that count it found none more than 0.03 eV lower.", "With r²SCAN, VASP also relaxed the states that are stable or nearly so in a larger supercell, of 190 atoms whose images lie 13.7 Å apart, and corrected them likewise. That changed their energies by +0.44 eV at +6, +0.11 eV at +5, +0.05 eV at +4, +0.06 eV at +3, +0.03 eV at +2, 0.00 eV at +1 and −0.04 eV at 0. HSE06 wasn't run in that cell, and its energies at those charges are given the same changes. A still larger cell might move a level by up to as much again, either way. Any other charge takes the change of the nearest one that was repeated.", "As the Fermi level rises through the gap, the defect's charge seems to go from +5 to +4, then +3, then +2, then +1, then 0. (+5/+4) isn't settled, and came out 0.59 eV above the valence-band top and 4.54 eV below the conduction-band bottom. (+4/+3) lies 2.35 eV above the valence-band top and 2.78 eV below the conduction-band bottom. (+3/+2) lies 2.40 eV above the valence-band top and 2.73 eV below the conduction-band bottom. (+2/+1) lies 3.45 eV above the valence-band top and 1.68 eV below the conduction-band bottom. (+1/0) lies 3.67 eV above the valence-band top and 1.46 eV below the conduction-band bottom. No negative state was found to be stable in the gap.", "Counting from the valence-band top, the study from r²SCAN's energies, in HSE06's gap of 5.03 eV on r²SCAN's structure, has (+6/+5) at 0.45 eV; (+5/+4) at 0.55 eV; (+4/+3) at 2.50 eV; (+3/+2) at 2.57 eV; (+2/0) at 3.41 eV. Not all of that study's levels are settled.", "At a charge of +2, with two unpaired electrons and 68% of the atoms' spin on one Pd, it has 6 O at 2.17 to 2.23 Å, and one Li atom has moved 3.1 Å away from it. At a charge of +3, with one unpaired electron and 62% of the atoms' spin on one Pd, it has 6 O at 2.00 to 2.24 Å, and one Li atom has moved 3.1 Å away from it. At a charge of +1, with one unpaired electron and 76% of the atoms' spin on one Pd, it has 6 O at 2.15 to 2.53 Å, and one Li atom has moved 3.1 Å away from it. At a charge of +4, it has 6 O at 1.96 to 2.03 Å, and one Li atom has moved 3.1 Å away from it. At a charge of 0, it has 3 O at 2.05 to 2.44 Å, and one Li atom has moved 3.1 Å away from it.", "The defect's own relaxation in HSE06 gained 0.28 eV at +6, 0.26 eV at +5, 0.10 eV at +4, 0.07 eV at +3, 0.04 eV at +2, 0.06 eV at +1 and 0.09 eV at 0.", "At a charge of +3 the defect can capture an electron from the conduction-band bottom, which frees 2.73 eV. The atoms then move, by 2.2 amu^½ Å in mass-weighted distance, and give 1.39 eV to phonons, so the emission peaks at 1.34 eV. Of that relaxation, 0.31 eV is the correction for the cell's size, mostly for the ions' polarisation beyond it. The motion and its forces are only those within the cell. By the forces that set off that motion, the phonons' mean energy is 69 meV, and so the Huang–Rhys factor is 20. That makes the band 0.73 eV wide at half its height in the cold, and 0.78 eV at 300 K. The two states' parabolas cross 0.32 eV up, which is the classical barrier to capture without light. Any error in HSE06's gap passes into these energies. Stiff modes rule the phonons' mean energy, so the Huang–Rhys factor is a lower bound. This isn't the light of a transition within Pd's own d or f shells, which wasn't calculated. This hybrid's light, as it's calculated here, wasn't checked against measurement.", "Where Pd has a partly filled d or f shell, its levels are less sure, since its starting structures and spins come from semilocal functionals, and a hybrid too can misplace such a shell. No run was made at a negative charge, since the search stops where PBEsol shows no level of the defect's own for more electrons, so such a state isn't ruled out. At a charge of +5 the correction for the cell's size is 0.5 eV. It takes the charge as a point, and hasn't been tested here at so high a charge, so what rests on that state is less sure than usual.", "The charges +3 and +1 are stable by 0.11 eV at most, which is within this method's error, so they may not all be stable. In such a compound of Nb, HSE06's gap may be too wide as well as too narrow, and the levels' depths err with it.", "The search can miss holes that are trapped on separate anions, and the hybrid was given a further start for them only where its notes say so, on one choice of atoms. So a state with several holes may lie lower than any here, by some tenths of an eV or more, which would move or add levels on the valence band's side.", "At a charge of +5, +4, +3, +2 and +1 it has in effect taken one Li's site in the first supercell, so the atom without a site is the host's."], "on DD-RSH-CAM": ["Our DFT code then relaxed the perfect cell and eight of the defect's structures in DD-RSH-CAM, on the same lattice. The perfect cell's atoms moved by up to 0.08 Å, which gained 1.75 eV, and the defect's structures were given the same moves beforehand. The valence-band top and the gap of 6.19 eV are DD-RSH-CAM's by our DFT code for the crystal's own cell, whose atoms were relaxed likewise, but on a k-mesh and with its symmetry kept. That widened the gap by 0.16 eV. DD-RSH-CAM's share of exact exchange falls from 100% at short range to 20% at long range, which is the inverse of the crystal's electronic permittivity, and is half way between at 0.3 Å. Where a band edge is made of d levels whose shell isn't full, DD-RSH-CAM's gap can be far too wide: by 1 to 3 eV in the monoxides from MnO to NiO (Liu et al., 2020, J. Phys.: Condens. Matter 32, 015502). In our tests it is 0.7 eV too wide in TiO₂, whose shell is empty, and in LiCoO₂, whose cobalt has no moment, it is 6.5 eV where HSE06 gives 4.2.", "The study in r²SCAN has these doubts. At a charge of +5, but for the move of the valence-band top to HSE06's, holes are bound hardly more deeply than in the perfect crystal, if at all, and may lie on the host. So that charge isn't counted. Whether a charge more positive than +4 is stable isn't known, since that turns on an energy that this method can't give. The hybrid started only from its structures, so a level beside a charge of +5 isn't settled here either.", "At each structure's end our DFT code searched for a lower electronic state, with the net spin free. The atoms were held in that search, so it can miss a state that is lower only once they have moved. For the states that count it found none more than 0.03 eV lower.", "With r²SCAN, VASP also relaxed the states that are stable or nearly so in a larger supercell, of 190 atoms whose images lie 13.7 Å apart, and corrected them likewise. That changed their energies by +0.44 eV at +6, +0.11 eV at +5, +0.05 eV at +4, +0.06 eV at +3, +0.03 eV at +2, 0.00 eV at +1 and −0.04 eV at 0. DD-RSH-CAM wasn't run in that cell, and its energies at those charges are given the same changes. A still larger cell might move a level by up to as much again, either way. Any other charge takes the change of the nearest one that was repeated.", "As the Fermi level rises through the gap, the defect's charge seems to go from +6 to +5, then +4, then +2, then +1, then 0. (+6/+5) isn't settled, and came out 0.98 eV above the valence-band top and 5.21 eV below the conduction-band bottom. (+5/+4) isn't settled, and came out 1.47 eV above the valence-band top and 4.72 eV below the conduction-band bottom. (+4/+2) lies 2.76 eV above the valence-band top and 3.43 eV below the conduction-band bottom. It takes more than one electron at once, but there the charge +3 lies 0.10 eV higher, so near that a negative U isn't shown. (+2/+1) lies 4.24 eV above the valence-band top and 1.96 eV below the conduction-band bottom. (+1/0) lies 4.77 eV above the valence-band top and 1.42 eV below the conduction-band bottom. No negative state was found to be stable in the gap.", "Counting from the valence-band top, the study from r²SCAN's energies, in HSE06's gap of 5.0 eV, has (+6/+5) at 0.45 eV; (+5/+4) at 0.55 eV; (+4/+3) at 2.50 eV; (+3/+2) at 2.57 eV; (+2/0) at 3.41 eV. That puts (+6/+5) 4.58 eV, (+5/+4) 4.48 eV, (+4/+3) 2.53 eV, (+3/+2) 2.46 eV and (+2/0) 1.62 eV below HSE06's conduction-band bottom. Not all of that study's levels are settled.", "At a charge of +2, with two unpaired electrons and 72% of the atoms' spin on one Pd, it has 6 O at 2.19 to 2.22 Å, and one Li atom has moved 3.1 Å away from it. At a charge of +1, with one unpaired electron and 80% of the atoms' spin on one Pd, it has 6 O at 2.19 to 2.54 Å, and one Li atom has moved 3.1 Å away from it. At a charge of +4, it has 6 O at 1.94 to 2.04 Å, and one Li atom has moved 3.1 Å away from it. At a charge of 0, it has 3 O at 2.06 to 2.49 Å, and one Li atom has moved 3.1 Å away from it. At a charge of +5, with one unpaired electron and 83% of the atoms' spin on one O, it has 6 O at 1.92 to 2.01 Å, and one Li atom has moved 3.1 Å away from it.", "The defect's own relaxation in DD-RSH-CAM gained 0.60 eV at +6, 0.51 eV at +5, 0.24 eV at +4, 0.15 eV at +3, 0.08 eV at +2, 0.14 eV at +1 and 0.17 eV at 0.", "The following capture's numbers are only for information, and aren't settled, since one of its two states isn't counted as stable. At a charge of +4 the defect can capture an electron from the conduction-band bottom, which frees 3.33 eV. The atoms then move, by 2.3 amu^½ Å in mass-weighted distance, and give 1.37 eV to phonons, so the emission peaks at 1.96 eV. Of that relaxation, 0.26 eV is the correction for the cell's size, mostly for the ions' polarisation beyond it. The motion and its forces are only those within the cell. By the forces that set off that motion, the phonons' mean energy is 74 meV, and so the Huang–Rhys factor is 19. That makes the band 0.75 eV wide at half its height in the cold, and 0.79 eV at 300 K. The two states' parabolas cross 0.70 eV up, which is the classical barrier to capture without light. Any error in DD-RSH-CAM's gap passes into these energies. This capture is at the level (+4/+3), 2.86 eV above the valence-band top and 3.33 eV below the conduction-band bottom. That isn't among the levels above, since the state at a charge of +3 misses being stable by 0.10 eV where it comes nearest. In that state, with one unpaired electron and 66% of the atoms' spin on one Pd, it has 6 O at 2.00 to 2.26 Å, and one Li atom has moved 3.1 Å away from it.", "Where Pd has a partly filled d or f shell, its levels are less sure, since its starting structures and spins come from semilocal functionals, and a hybrid too can misplace such a shell. No run was made at a negative charge, since the search stops where PBEsol shows no level of the defect's own for more electrons, so such a state isn't ruled out. At a charge of +6 the correction for the cell's size is 1.0 eV. It takes the charge as a point, and hasn't been tested here at so high a charge, so what rests on that state is less sure than usual.", "The search can miss holes that are trapped on separate anions, and the hybrid was given a further start for them only where its notes say so, on one choice of atoms. So a state with several holes may lie lower than any here, by some tenths of an eV or more, which would move or add levels on the valence band's side.", "No charge more positive than +6 was calculated, though it may reach one, so a level may be missing, and the formation energy too high.", "At a charge of +6, +5, +4, +2 and +1 it has in effect taken one Li's site in the first supercell, so the atom without a site is the host's."]}, "run_times": ["HSE06 single point, with a search for lower states, in our DFT code, 2 runs (80 to 81 atoms): 340 to 359 s each on 8 vCPUs (AMD EPYC).", "HSE06 relaxation, with a search for lower states, in our DFT code, 9 runs (80 to 81 atoms): 281 to 1,209 s each on 8 vCPUs (AMD EPYC, Intel Xeon).", "HSE06 band edges of the host in our DFT code (10 atoms): 14 s on 16 vCPUs (AMD EPYC).", "HSE06 relaxation of the host's own cell in our DFT code (10 atoms): 31 s on 8 vCPUs (AMD EPYC).", "HSE06 band edges of the host in our DFT code (10 atoms): 104 s on 8 vCPUs (Intel Xeon).", "DD-RSH-CAM single point, with a search for lower states, in our DFT code, 2 runs (80 to 81 atoms): 384 to 2,795 s each on 8 vCPUs (AMD EPYC, Intel Xeon).", "DD-RSH-CAM relaxation, with a search for lower states, in our DFT code, 9 runs (80 to 81 atoms): 386 to 3,374 s each on 8 vCPUs (AMD EPYC, Intel Xeon).", "DD-RSH-CAM band edges of the host in our DFT code (10 atoms): 30 s on 16 vCPUs (AMD EPYC).", "DD-RSH-CAM relaxation of the host's own cell in our DFT code (10 atoms): 57 s on 8 vCPUs (AMD EPYC).", "DD-RSH-CAM band edges of the host in our DFT code (10 atoms): 84 s on 8 vCPUs (Intel Xeon).", "HSE06 single point of a reference in our DFT code (1 atoms): 21 s on 8 vCPUs (AMD EPYC).", "r²SCAN single point, with a search for lower states, in our DFT code, 7 runs (80 to 81 atoms): 29 to 226 s each on 8 vCPUs (AMD EPYC, Intel Xeon).", "r²SCAN single point of a reference in our DFT code (1 atoms): 3 s on 8 vCPUs (AMD EPYC).", "G₀W₀ of the host in our DFT code (10 atoms): 11 s on 16 vCPUs (AMD EPYC).", "G₀W₀ of a doped supercell in our DFT code (81 atoms): 46 s on 16 vCPUs (AMD EPYC)."]}